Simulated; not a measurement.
{"formula": "La4RhZn3", "space_group": "P4/mmm", "property": "plasma frequency and Fermi velocity", "method": {"name": "r²SCAN", "program": "The DFT code and BoltzTraP2 26.3.1", "known_error": "In our tests on 28 metals, its plasma frequencies missed the measured ones by 13% in the median and were mostly too high, most of all in the magnets Fe and FeSn, at 1.7 and 2.6 times the measured."}, "notes": ["BoltzTraP2 interpolated the bands from 637 irreducible k-points. The sums over the Fermi surface are at 300 K, without spin–orbit coupling. The plasma frequency is Drude's, unscreened. All electrons are taken to have one mean free path λ, which isn't calculated. Correlations that make electrons heavier are left out."], "structure": {"cell": {"a": 3.721, "c": 14.784}, "sites": [["La", "2g", 0, 0, 0.1121], ["La", "2g", 0, 0, 0.3729], ["Rh", "1c", 0.5, 0.5, 0], ["Zn", "1d", 0.5, 0.5, 0.5], ["Zn", "2h", 0.5, 0.5, 0.2467]], "relaxed_in": "r²SCAN", "starting_structure": "a calculated one from the Alexandria database"}, "values": {"plasma_frequency_eV": 3.52, "rms_fermi_velocity_1e5_m_per_s": 3.51, "resistivity_times_mean_free_path_1e-16_ohm_m2": 15.2, "lowest_plasma_frequency_eV": 2.86, "highest_plasma_frequency_eV": 3.8, "resistivity_times_mean_free_path_along_best_axis_1e-16_ohm_m2": 13.1, "resistivity_times_mean_free_path_along_worst_axis_1e-16_ohm_m2": 22.6}, "ground_state": {"method": "r²SCAN", "program": "dft", "energy_above_hull_meV_per_atom": 51, "magnetic_order": "none"}, "notes_on_the_results": {"notes": ["The plasma frequency is 3.80 eV in the ab plane and 2.86 along c, with a root mean square of 3.52. On their own k-mesh, these sums have 0.98 states per eV and atom at the Fermi level.", "The resistivity times λ is 13.1 × 10⁻¹⁶ Ω m² in the ab plane and 22.6 along c, with a harmonic mean of 15.2."]}, "run_times": {"this_property": ["r²SCAN single point with band energies, 2 runs (8 atoms, 256 k-points): 17 s (bands at 110 k-points) and 20 s (bands at 56 k-points) on 4 vCPUs (AMD EPYC).", "r²SCAN single point with band energies, 5 runs (8 atoms, 256 k-points): from 11 s (bands at 266 k-points) to 19 s (bands at 637 k-points) on 16 vCPUs (AMD EPYC), summing to 75 s.", "BoltzTraP2, band interpolation and Boltzmann transport, 4 runs (8 atoms): from 3 s (9 bands, 56 irreducible k-points) to 7 s (9 bands, 637 irreducible k-points) on 4 vCPUs (AMD EPYC), summing to 17 s.", "Together these used 24 vCPU-minutes."]}}